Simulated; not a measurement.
{"formula": "Ba2Sc2O5", "space_group": "Ima2", "property": "infrared spectrum", "method": {"name": "r²SCAN, from the harmonic vibrations at Γ and the Born charges", "program": "dft", "known_error": "In our tests of r²SCAN on 200 measured infrared and Raman lines of 41 crystals, half of the frequencies were within 1.6% and nine in ten within 7%, soft ones worst, but no intensity was compared with a measurement."}, "notes": ["By symmetry, the optical modes are 12A2, seen in Raman spectra alone; and 13A1 + 12B1 + 14B2, seen in both Raman and infrared spectra.", "Only a few kinds of bond are examined in naming a mode's motion, so it may also stretch others.", "The lines are at their harmonic, transverse frequencies. Stability away from Γ wasn't calculated. Intensities are areas, averaged over directions and for a mole of the formula as it's written. A relative one has the largest as 100, and is null where symmetry forbids the line. Brackets give the direction of the field that is absorbed. Only the main shares of the kinetic energy are given.", "The remaining notes are on the crystal's structure and ground state.", "The gap in r²SCAN is typically 20 to 30% too narrow, by our tests."], "caution": "Some of these results are doubtful; see the notes after them.", "structure": {"cell": {"a": 16.311, "b": 6.064, "c": 5.935}, "sites": [["Ba", "8c", 0.109, 0.0136, 0], ["Sc", "4a", 0, 0, 0.497], ["Sc", "4b", 0.25, 0.5676, 0.0267], ["O", "4b", 0.25, 0.6573, 0.3466], ["O", "8c", 0.0076, 0.7469, 0.2489], ["O", "8c", 0.1372, 0.0493, 0.4856]], "relaxed_in": "r²SCAN", "starting_structure": "a calculated one from the Alexandria database"}, "values": {"infrared_active_lines": 39, "strongest_line_cm-1": 328, "its_intensity_km_per_mol": 1313, "total_intensity_km_per_mol": 8503, "highest_polar_longitudinal_frequency_cm-1": 734, "lines": [{"frequency_cm-1": 85, "symmetry": "B1 (∥ a)", "relative_intensity": 0, "raman_active": true, "kinetic_energy": "Ba 98%"}, {"frequency_cm-1": 90, "symmetry": "A2", "relative_intensity": null, "raman_active": true, "kinetic_energy": "Ba 95%"}, {"frequency_cm-1": 93, "symmetry": "A1 (∥ c)", "relative_intensity": 2, "raman_active": true, "kinetic_energy": "Ba 60%, O 24%, Sc 16%"}, {"frequency_cm-1": 95, "symmetry": "B2 (∥ b)", "relative_intensity": 0, "raman_active": true, "kinetic_energy": "Ba 95%"}, {"frequency_cm-1": 95, "symmetry": "A2", "relative_intensity": null, "raman_active": true, "kinetic_energy": "Ba 98%"}, {"frequency_cm-1": 103, "symmetry": "B1 (∥ a)", "relative_intensity": 0, "raman_active": true, "kinetic_energy": "Ba 93%"}, {"frequency_cm-1": 108, "symmetry": "B2 (∥ b)", "relative_intensity": 0, "raman_active": true, "kinetic_energy": "Ba 88%"}, {"frequency_cm-1": 119, "symmetry": "A1 (∥ c)", "relative_intensity": 12, "raman_active": true, "kinetic_energy": "Ba 61%, O 22%, Sc 17%"}, {"frequency_cm-1": 127, "symmetry": "A2", "relative_intensity": null, "raman_active": true, "kinetic_energy": "Ba 93%"}, {"frequency_cm-1": 143, "symmetry": "A1 (∥ c)", "relative_intensity": 13, "raman_active": true, "kinetic_energy": "Ba 50%, O 41%"}, {"frequency_cm-1": 155, "symmetry": "B2 (∥ b)", "relative_intensity": 17, "raman_active": true, "kinetic_energy": "Sc 38%, Ba 36%, O 26%"}, {"frequency_cm-1": 171, "symmetry": "B1 (∥ a)", "relative_intensity": 0, "raman_active": true, "kinetic_energy": "Sc 60%, Ba 29%"}, {"frequency_cm-1": 173, "symmetry": "B2 (∥ b)", "relative_intensity": 0, "raman_active": true, "kinetic_energy": "O 83%"}, {"frequency_cm-1": 174, "symmetry": "A1 (∥ c)", "relative_intensity": 3, "raman_active": true, "kinetic_energy": "Ba 46%, O 31%, Sc 24%"}, {"frequency_cm-1": 180, "symmetry": "B2 (∥ b)", "relative_intensity": 8, "raman_active": true, "kinetic_energy": "Sc 58%, O 37%"}, {"frequency_cm-1": 189, "symmetry": "A2", "relative_intensity": null, "raman_active": true, "kinetic_energy": "O 79%, Sc 19%"}, {"frequency_cm-1": 191, "symmetry": "B1 (∥ a)", "relative_intensity": 52, "raman_active": true, "kinetic_energy": "O 60%, Sc 31%", "motion": "stretches Sc–O"}, {"frequency_cm-1": 200, "symmetry": "A1 (∥ c)", "relative_intensity": 7, "raman_active": true, "kinetic_energy": "O 45%, Sc 40%"}, {"frequency_cm-1": 209, "symmetry": "A2", "relative_intensity": null, "raman_active": true, "kinetic_energy": "O 73%, Sc 23%"}, {"frequency_cm-1": 214, "symmetry": "B2 (∥ b)", "relative_intensity": 2, "raman_active": true, "kinetic_energy": "Sc 79%"}, {"frequency_cm-1": 215, "symmetry": "B1 (∥ a)", "relative_intensity": 1, "raman_active": true, "kinetic_energy": "O 92%"}, {"frequency_cm-1": 218, "symmetry": "B1 (∥ a)", "relative_intensity": 5, "raman_active": true, "kinetic_energy": "O 89%"}, {"frequency_cm-1": 240, "symmetry": "B1 (∥ a)", "relative_intensity": 0, "raman_active": true, "kinetic_energy": "O 93%"}, {"frequency_cm-1": 253, "symmetry": "A1 (∥ c)", "relative_intensity": 8, "raman_active": true, "kinetic_energy": "O 72%, Sc 24%"}, {"frequency_cm-1": 257, "symmetry": "B2 (∥ b)", "relative_intensity": 86, "raman_active": true, "kinetic_energy": "O 55%, Sc 45%", "motion": "stretches Sc–O"}, {"frequency_cm-1": 268, "symmetry": "A2", "relative_intensity": null, "raman_active": true, "kinetic_energy": "O 78%, Sc 22%"}, {"frequency_cm-1": 277, "symmetry": "B2 (∥ b)", "relative_intensity": 34, "raman_active": true, "kinetic_energy": "O 78%, Sc 22%", "motion": "stretches Sc–O"}, {"frequency_cm-1": 279, "symmetry": "A1 (∥ c)", "relative_intensity": 91, "raman_active": true, "kinetic_energy": "O 58%, Sc 42%", "motion": "stretches Sc–O"}, {"frequency_cm-1": 281, "symmetry": "A2", "relative_intensity": null, "raman_active": true, "kinetic_energy": "O 91%"}, {"frequency_cm-1": 285, "symmetry": "A1 (∥ c)", "relative_intensity": 12, "raman_active": true, "kinetic_energy": "O 80%, Sc 19%"}, {"frequency_cm-1": 293, "symmetry": "B2 (∥ b)", "relative_intensity": 3, "raman_active": true, "kinetic_energy": "O 73%, Sc 26%"}, {"frequency_cm-1": 325, "symmetry": "A2", "relative_intensity": null, "raman_active": true, "kinetic_energy": "O 89%"}, {"frequency_cm-1": 328, "symmetry": "B1 (∥ a)", "relative_intensity": 100, "raman_active": true, "kinetic_energy": "O 67%, Sc 33%"}, {"frequency_cm-1": 333, "symmetry": "A1 (∥ c)", "relative_intensity": 2, "raman_active": true, "kinetic_energy": "O 97%"}, {"frequency_cm-1": 335, "symmetry": "B2 (∥ b)", "relative_intensity": 0, "raman_active": true, "kinetic_energy": "O 93%"}, {"frequency_cm-1": 350, "symmetry": "B1 (∥ a)", "relative_intensity": 3, "raman_active": true, "kinetic_energy": "Sc 54%, O 42%"}, {"frequency_cm-1": 373, "symmetry": "A2", "relative_intensity": null, "raman_active": true, "kinetic_energy": "Sc 77%, O 18%"}, {"frequency_cm-1": 389, "symmetry": "A1 (∥ c)", "relative_intensity": 5, "raman_active": true, "kinetic_energy": "Sc 62%, O 38%"}, {"frequency_cm-1": 390, "symmetry": "B1 (∥ a)", "relative_intensity": 11, "raman_active": true, "kinetic_energy": "O 68%, Sc 31%"}, {"frequency_cm-1": 404, "symmetry": "A1 (∥ c)", "relative_intensity": 7, "raman_active": true, "kinetic_energy": "O 100%", "motion": "stretches Sc–O"}, {"frequency_cm-1": 406, "symmetry": "B1 (∥ a)", "relative_intensity": 0, "raman_active": true, "kinetic_energy": "O 96%", "motion": "stretches Sc–O"}, {"frequency_cm-1": 423, "symmetry": "B2 (∥ b)", "relative_intensity": 13, "raman_active": true, "kinetic_energy": "O 99%", "motion": "stretches Sc–O"}, {"frequency_cm-1": 440, "symmetry": "A2", "relative_intensity": null, "raman_active": true, "kinetic_energy": "O 100%"}, {"frequency_cm-1": 446, "symmetry": "B2 (∥ b)", "relative_intensity": 7, "raman_active": true, "kinetic_energy": "Sc 61%, O 39%", "motion": "stretches Sc–O"}, {"frequency_cm-1": 499, "symmetry": "A2", "relative_intensity": null, "raman_active": true, "kinetic_energy": "O 69%, Sc 31%", "motion": "stretches Sc–O"}, {"frequency_cm-1": 528, "symmetry": "B2 (∥ b)", "relative_intensity": 30, "raman_active": true, "kinetic_energy": "O 82%, Sc 18%", "motion": "stretches Sc–O"}, {"frequency_cm-1": 579, "symmetry": "B1 (∥ a)", "relative_intensity": 51, "raman_active": true, "kinetic_energy": "O 63%, Sc 37%", "motion": "stretches Sc–O"}, {"frequency_cm-1": 591, "symmetry": "A1 (∥ c)", "relative_intensity": 50, "raman_active": true, "kinetic_energy": "O 81%, Sc 19%", "motion": "stretches Sc–O"}, {"frequency_cm-1": 621, "symmetry": "A1 (∥ c)", "relative_intensity": 0, "raman_active": true, "kinetic_energy": "O 94%", "motion": "stretches Sc–O"}, {"frequency_cm-1": 650, "symmetry": "A2", "relative_intensity": null, "raman_active": true, "kinetic_energy": "O 94%", "motion": "stretches Sc–O"}, {"frequency_cm-1": 720, "symmetry": "B2 (∥ b)", "relative_intensity": 8, "raman_active": true, "kinetic_energy": "O 94%", "motion": "stretches Sc–O"}]}, "ground_state": {"method": "r²SCAN", "program": "dft", "energy_above_hull_meV_per_atom": 33, "magnetic_order": "none"}, "notes_on_the_results": {"notes": ["The second strongest line, at 279 cm⁻¹, is 91% as strong as the strongest, so a small error could make them change places.", "The Born charges, as means over directions and each element's atoms, are 2.63 for Ba, 3.69 for Sc and −2.53 for O. A line's dipole needn't follow from the mean Born charges, since their principal values run from 2.50 to 4.42 for Sc and from −3.65 to −1.66 for O.", "The remaining notes are on the crystal's structure and ground state.", "Another structure of this formula, one from the Materials Project in space group Pbam, lies 15 meV per atom below the crystal."]}, "run_times": {"this_property": ["r²SCAN DFPT Γ-point phonons, permittivity and Born charges with their ground state (18 atoms, 32 k-points, further k-points of its own for the field's response): 61 s on 16 vCPUs (Intel Xeon)."]}}